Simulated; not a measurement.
{"step": "CHCHCC* → CCHCC* + H*", "face": "RuAl(110)", "about": "Part of a network of reactions for the thermal atomic layer deposition of RuAl on itself. The slab was cut from the crystal at rev-vdW-DF2's lattice (a = 2.993 Å), and is 6.3 Å thick, with its lowest 50% of atoms held and Al and Ru outermost. In rev-vdW-DF2 its surface energy is 42% above that of the lowest face that was tried, (100), at chemical potentials midway between those of the film's equilibria with its two neighbouring solids. In rev-vdW-DF2's tests of this slab with Cl, CO and an adatom, a finer k-mesh than the energies' moved an energy of adsorption by up to 0.007 eV (0.4%), a wider cell (where the site was the same) by 0.01 eV (0.6%), and more held layers by 0.05 eV (2.7%), where the percentages are of those energies' mean size. The clean slab has no moment in rev-vdW-DF2, but r²SCAN+rVV10 has a magnetic state that is 1 meV an atom lower, which isn't used.", "method": "Plane-wave PAW DFT in our DFT code. rev-vdW-DF2 made the structures and vibrations, from starts that learned potentials proposed, and r²SCAN+rVV10, optB88-vdW and RPBE are single points on those structures. optB88-vdW is close kin to rev-vdW-DF2, so their agreement shows little, and RPBE has no dispersion, so it binds large fragments too weakly. A star marks what is adsorbed. Each fragment is alone in its cell on a clean face, where a film that grows is crowded and rough. Energies are electronic, with no zero-point energy unless they say so. The slab is Al32Ru32, with its lowest 32 atoms held, in a cell of 1.01 nm² by 22.5 Å, with a dipole correction. Its k-mesh is 2×2 shifted for structures and 3×3 for energies, which are extrapolated from a Gaussian smearing of 0.2 eV. Each energy had a search for lower electronic states. rev-vdW-DF2's also tested for a magnet, and the other methods have spin only where it found one. Wavenumbers are with the slab held still, so by the reduced mass the stretch of a bond to one of its atoms is too low, by up to about half where that atom is much the lighter. Reactants and products are each at their lowest found, and apart, from runs that aren't among those timed here. Atoms count as bonded within 1.22 times the sum of their covalent radii plus 0.1 Å, and hollows of different stacking aren't told apart.", "search": "The learned potential PET-MAD began 18 scans and 40 guesses with the bonds half made, and refined the lowest, which it also tried at 24 other places. Another learned potential climbed from 32 copies of the lowest tops. DFT tried 3 of the lowest paths, and a lower one may exist. Moves between sites and conformers are taken to be faster than the step. One calculator jumped between all these structures, which is the likely cause of any warning on its trajectory's energy.", "known_errors": ["Against 15 barriers of small molecules on Ru, Rh, Ir and NiAl, derived from measurements (three are those of functionals that match molecular beams, one of them RPBE), the mean absolute error was 0.41 eV (46% of the mean size) in rev-vdW-DF2, 0.50 (55%) in r²SCAN+rVV10, 0.35 (39%) in optB88-vdW and 0.16 (18%) in RPBE. On average rev-vdW-DF2 put the 7 from the gas 0.56 eV (77%) too low, the 5 splittings on the surface 0.29 eV (31%) too low and the 3 recombinations 0.28 eV (22%) too high. In rev-vdW-DF2, 29 differences between them of over 0.2 eV (0.87 on average) were 58% off, and 86% had the right sign. So rev-vdW-DF2 missed our pass mark (0.2 eV and 25%, with differences under 50% off and 85% right in sign). RPBE met it. Trends between faces are barely tested. No measured case had a halogen, a precursor or a large ligand, or was on Mo or a silicide.", "A random 162 steps were searched again on PET-MAD alone, about three times as hard and from another seed. In rev-vdW-DF2 its top was over 0.1 eV lower (about 14% of a typical barrier) in 24, and that much higher in 11. Only 10 of the lower ones were converged saddles that lead to the products, and those were at most 0.5 eV lower.", "As a test of the program alone, VASP made r²SCAN+rVV10 single points on the same structures for 1099 steps of smaller fragments without spin. Its barriers differed from our DFT code's by a mean 0.004 eV (0.6% of their mean size), and by at most 0.03."], "outcome": "The top is a saddle that was converged on DFT's forces, with a negative curvature along its mode. DFT relaxations from its two sides gave the structures before and after it. Those could stop at 0.05 eV/Å, so either may be a shelf and no true minimum.", "top_above_the_reactants_eV": {"rev-vdW-DF2": 0.75, "r²SCAN+rVV10": 0.72, "optB88-vdW": 0.84, "RPBE": 0.85, "range": "0.13 eV, 16% of their mean size (0.12 eV without RPBE)"}, "reaction_energy_eV": {"rev-vdW-DF2": 0.08, "r²SCAN+rVV10": -0.01, "optB88-vdW": 0.15, "RPBE": 0.14, "range": "0.16 eV, of values near zero (0.16 eV without RPBE)", "signs": "too near zero to tell"}, "rates": {"about": "By transition-state theory, at kT/h over the highest in free energy of the top and the two sides, with no tunnelling, diffusion or count of equivalent paths. Where two fragments meet, a constant is per site, and is to be multiplied by both coverages. The adsorbate's atoms vibrate harmonically on a rigid slab, with imaginary modes and those under 50 cm⁻¹ raised to that, which understates the entropy of what is loosely bound.", "°C": [200, 300, 400], "forward": {"rev-vdW-DF2_zero_point_change_to_the_top_eV": -0.17, "rev-vdW-DF2_prefactor_over_the_top_at_300_°C_per_s": "8.4e+12", "log10_rate_constant_per_s": {"rev-vdW-DF2": [6.7, 7.8, 8.7], "r²SCAN+rVV10": [7.0, 8.1, 8.8], "optB88-vdW": [5.7, 7.0, 8.0], "RPBE": [5.6, 6.9, 7.9], "range": [1.4, 1.2, 0.9], "range_without_RPBE": [1.3, 1.1, 0.8]}}, "backward": {"rev-vdW-DF2_zero_point_change_to_the_top_eV": -0.03, "rev-vdW-DF2_prefactor_over_the_top_at_300_°C_per_s": "4.9e+12", "log10_rate_constant_per_s": {"rev-vdW-DF2": [5.9, 7.1, 7.9], "r²SCAN+rVV10": [5.1, 6.5, 7.4], "optB88-vdW": [5.6, 6.9, 7.8], "RPBE": [5.3, 6.6, 7.6], "range": [0.8, 0.6, 0.5], "range_without_RPBE": [0.8, 0.6, 0.5]}}}, "in_rev-vdW-DF2": {"apart": {"CHCHCC*": "C to 2 Al and 1 Ru (×2); C to 1 Ru; C to 1 Al and 2 Ru", "CCHCC*": "C to 2 Al and 1 Ru (×2); C to 1 Ru; C to 1 Al and 2 Ru", "H*": "H to 2 Ru"}, "along_the_path": {"before": {"eV_against_the_top_on_the_structures_mesh": -0.67, "parting_C5–H6_Å": 1.1, "bonded": "C to 1 Al and 2 Ru (×2); C to 2 Al and 1 Ru; C to 1 Ru"}, "top": {"eV_against_the_top_on_the_structures_mesh": 0.0, "parting_C5–H6_Å": 1.56, "bonded": "C to 1 Al and 2 Ru (×2); C to 2 Al and 1 Ru; C to 1 Ru; H to 1 Ru"}, "after": {"eV_against_the_top_on_the_structures_mesh": -0.75, "parting_C5–H6_Å": 3.11, "bonded": "C to 1 Al and 2 Ru (×2); C to 2 Al and 1 Ru; C to 1 Ru; H to 2 Ru"}}, "at_the_top": {"bonds_to_the_slab_Å": {"C1–Ru(s)": [2.01, 2.07], "C1–Al(s)": [2.12], "C2–Ru(s)": [2.12], "C2–Al(s)": [2.27, 2.54], "C3–Ru(s)": [2.34], "C5–Ru(s)": [1.96, 1.98], "C5–Al(s)": [2.16], "H6–Ru(s)": [1.7]}, "own_bonds_Å": {"C1–C2": 1.36, "C2–C3": 1.47, "C3–H4": 1.1, "C3–C5": 1.44}, "bader_charge_e": -1.83, "bader_charges_e": {"C1": -0.65, "C2": -0.47, "C3": -0.05, "H4": 0.08, "C5": -0.71, "H6": -0.03}, "work_function_eV": {"clean": 4.91, "with_it": 4.77}, "d_band_centre_of_the_bonded_atoms_when_clean_eV": -0.83, "largest_move_of_a_slab_atom_Å": 0.3, "wavenumbers_cm-1": "900i 254 280 332 368 397 439 478 503 558 622 743 893 1154 1237 1398 1718 3013", "structure_Å": "C1 0.00 0.00 1.33; C2 0.05 1.35 1.50; C3 -0.73 2.52 1.93; H4 -1.31 2.41 2.85; C5 -0.58 3.80 1.29; H6 0.01 5.13 1.87; Al(s) -1.37 0.69 -0.14; Ru(s) 1.47 0.71 0.05; Ru(s) -0.25 -1.62 0.16; Al(s) 0.85 3.09 -0.16; Ru(s) -1.97 3.14 0.05; Ru(s) -0.24 5.40 0.21"}}, "run_times": ["a search for a fragment's poses with the learned potential PET-MAD (70 atoms): 310 s on 16 vCPUs (AMD EPYC).", "a search for a step's saddles with the learned potential PET-MAD (70 atoms): 455 s on 16 vCPUs (Intel Xeon).", "rev-vdW-DF2 search for a saddle and its ends in our DFT code, with the learned potential PET-MAD choosing the steps, 2 runs (70 atoms): 405 to 447 s each on 16 vCPUs (AMD EPYC, Intel Xeon).", "rev-vdW-DF2 relaxation of a slab in our DFT code (64 atoms): 22 s on 16 vCPUs (AMD EPYC).", "rev-vdW-DF2 single point on a slab in our DFT code, with a search for lower electronic states, 3 runs (64 to 70 atoms): 40 to 566 s each on 16 vCPUs (AMD EPYC, Intel Xeon).", "r²SCAN+rVV10 single point on a slab in our DFT code, with a search for lower electronic states, 2 runs (64 to 70 atoms): 60 to 114 s each on 16 vCPUs (AMD EPYC).", "optB88-vdW single point on a slab in our DFT code, with a search for lower electronic states, 2 runs (64 to 70 atoms): 61 to 134 s each on 16 vCPUs (Intel Xeon).", "RPBE single point on a slab in our DFT code, with a search for lower electronic states, 2 runs (64 to 70 atoms): 22 to 23 s each on 16 vCPUs (AMD EPYC, Intel Xeon).", "searches for saddles and their ends with a learned potential, and not DFT (70 atoms): 16 s on one shared H100.", "rev-vdW-DF2 force constants of an adsorbate by finite differences in our DFT code (70 atoms): 758 s on 16 vCPUs (Intel Xeon)."]}